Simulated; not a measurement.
{"formula": "AgMg2InSe4", "space_group": "Cm", "property": "surface energy and band edges", "of": {"face": "(1 1 0)", "terminations": ["Se, with Mg at 0.16 Å beneath it as cut", "Ag, with Se at 0.29 Å beneath it as cut"]}, "method": {"name": "r²SCAN+rVV10 on a slab, with HSE06 for the band edges that are marked so", "program": "dft", "known_error": "In our tests on ten faces, ionisation energies were on average 0.4 eV off in HSE06 and 0.8 in r²SCAN, and up to 1.1 and 1.7 too low (MgO), and seven faces' affinities 0.3 and 0.4 eV off on average, and up to 0.9 and 1.2; the surface energy is untested."}, "notes": ["The cut breaks 3.8 Ag–Se (2.58 to 2.62 Å), 3.8 Mg–Se (2.52 to 2.61 Å) and 1.9 In–Se (2.64 Å) bonds per nm², for the two new faces together.", "The slab's two sides differ, so its energy and stress are their means, and any pair of numbers is in the order of the terminations.", "The slab is bare and stoichiometric. A learned potential (PET-OMat) chose its cut and starting positions, from which r²SCAN+rVV10 relaxed it, with its middle held. A reconstruction may have been missed.", "The remaining notes are on the crystal's structure and ground state.", "r²SCAN+rVV10 puts Cu's and Ag's filled d levels too high, so such a compound's gap is typically 0.6 to 1.1 eV too narrow, and can close."], "caution": "Some of these results are doubtful; see the notes after them.", "structure": {"cell": {"a": 15.444, "b": 4.238, "c": 7.34, "beta": 117.11}, "sites": [["Ag", "2a", 0, 0, 0], ["Mg", "2a", 0.2277, 0, 0.5757], ["Mg", "2a", 0.7388, 0, 0.0929], ["In", "2a", 0.4761, 0, 0.52], ["Se", "2a", 0.1876, 0, 0.2022], ["Se", "2a", 0.413, 0, 0.7843], ["Se", "2a", 0.6687, 0, 0.6945], ["Se", "2a", 0.9296, 0, 0.2799]], "relaxed_in": "r²SCAN+rVV10", "starting_structure": "a calculated one, made by putting other elements into a structure from the Materials Project or the Crystallography Open Database and relaxing it with the learned potential PET-OMat", "slab": {"atoms": 40, "thickness_A": 20.2, "surface_cell": {"a": 7.34, "b": 8.01, "gamma": 116.1}}}, "values": {"mean_surface_energy_J_per_m2": 0.58, "ionisation_energy_eV": [5.04, 5.29], "electron_affinity_eV": [4.45, 4.7], "ionisation_energy_hse06_eV": [5.41, 5.66], "electron_affinity_hse06_eV": [4.25, 4.5], "mean_tensile_surface_stress_averaged_over_directions_N_per_m": 0.5, "outer_atoms_move_out_from_slab_middle_A": [{"Se": -0.07}, {"Ag": -1.03}]}, "ground_state": {"method": "r²SCAN+rVV10", "program": "dft", "energy_above_hull_meV_per_atom": 36, "magnetic_order": "none"}, "notes_on_the_results": {"notes": ["Relaxing forms new In–Se bonds of 2.70 Å in place of severed ones.", "It moves Ag atoms by up to 1.3 Å, so the values are of a face that has rearranged, and may no longer end as it was cut."]}, "run_times": {"this_property": ["The learned potential PET-OMat, first guess at the structure, which DFT may not use (8 atoms): 10 s on 4 vCPUs (AMD EPYC).", "The learned potential PET-OMat, screening and relaxations of candidate slabs, 6 runs (at most 128 atoms): from 32 s (1 face) to 4.6 min (14 faces) on 16 vCPUs, summing to 9.0 min.", "r²SCAN+rVV10 single point, 20 runs: from 12 s (24 atoms, 6 k-points, cell with vacuum) to 4.3 min (80 atoms, 35 k-points, cell with vacuum) on 16 vCPUs, summing to 23 min.", "r²SCAN+rVV10 single point, 4 runs: from 14 s (16 atoms, 8 k-points, cell with vacuum) to 88 s (40 atoms, 12 k-points, cell with vacuum) on 4 vCPUs (AMD EPYC), summing to 2.3 min.", "r²SCAN+rVV10 single point, 4 runs: from 25 s (8 atoms, 168 k-points) to 52 s (16 atoms, 96 k-points) on 4 vCPUs, summing to 2.5 min.", "r²SCAN+rVV10 single point, 2 runs (16 atoms): 13 s (28 k-points, cell with vacuum) and 66 s (560 k-points) on 16 vCPUs.", "r²SCAN+rVV10 relaxation in a fixed cell, 2 runs (16 atoms, 18 k-points, cell with vacuum, 7 steps): 69 s to 2.5 min each on 4 vCPUs (Intel Xeon).", "r²SCAN+rVV10 relaxation in a fixed cell, 5 runs (cell with vacuum): from 37 s (24 atoms, 18 k-points, 6 steps) to 75 s (64 atoms, 6 k-points, 6 steps) on 16 vCPUs (AMD EPYC), summing to 4.5 min.", "r²SCAN+rVV10 relaxation in a fixed cell (40 atoms, 6 k-points, cell with vacuum, 7 steps): 22 s on one H100 GPU.", "r²SCAN+rVV10 single point with band energies, 4 runs (cell with vacuum): from 53 s (24 atoms, 28 k-points, bands at 32 k-points) to 3.8 min (64 atoms, 12 k-points, bands at 17 k-points) on 16 vCPUs (AMD EPYC), summing to 7.0 min.", "r²SCAN+rVV10 single point with band energies, 2 runs (8 atoms, bands at 1 k-point): 13 s (80 k-points) and 16 s (108 k-points) on 4 vCPUs (AMD EPYC).", "HSE06 single point with band energies (8 atoms, 80 k-points, bands at 1 k-point): 19 s on 16 vCPUs (AMD EPYC).", "HSE06 single point, 4 runs (cell with vacuum): from 35 s (16 atoms, 8 k-points) to 4.4 min (40 atoms, 6 k-points) on 16 vCPUs (AMD EPYC), summing to 7.3 min.", "Together these used 15 vCPU-hours and 22 s of an H100.", "These runs were for 7 cuts of its faces together."]}}